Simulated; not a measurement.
{"formula": "Sn6PTe3S2", "space_group": "C2/m", "property": "orbital make-up of the electronic states", "method": {"name": "r²SCAN+rVV10, with Löwdin's projections of the states", "program": "our DFT code", "known_error": "In our tests on 61 crystals, our DFT code and VASP agreed within 0.05 eV on a centre and 1 point on a share nine times in ten, but another choice of orbitals often changes a share by 10 to 60% of itself, and typically moves a centre by 0.1 eV, or by 0.3 for an early metal's d and 0.7 for a metal's p."}, "notes": ["Our DFT code projects the states on free atoms' orbitals, made orthogonal by Löwdin's method, and our own script averages over energy, so counts and shares are approximate.", "A shell's centre is the mean energy of the middle 80% of its filled states, over all its element's atoms, and its marks are the means around their 10% and 90% points. Its count includes its share of the bonds, so a formally empty shell has one too.", "Energies are from the Fermi level, and states are counted down to −17 eV. A shell may have gaps between its marks, so its centre is a mean and needn't be a level. Weight in a distant band can pull a mark far out, and the centre too.", "Densities of states are of both spins, and are converged to about 5%, except beside narrow peaks and in dips. Those at the Fermi level are averaged over about 0.1 eV, so beside a steep edge they take in its tail.", "The rest of the states lies in shells that aren't named, such as most elements' outer s, or in no orbital, as between the atoms.", "These states are calculated without spin–orbit coupling, which would split Sn 5p and Te 5p."], "values": {"filled_shells": {"Sn 5s": {"electrons_per_atom": 1.8, "centre_eV": -6.14, "lower_mark_eV": -9.6, "upper_mark_eV": -0.9}, "Sn 5p": {"electrons_per_atom": 1.9, "centre_eV": null, "lower_mark_eV": null, "upper_mark_eV": -1.0}, "P 3p": {"electrons_per_atom": 3.7, "centre_eV": -3.29, "lower_mark_eV": -7.5, "upper_mark_eV": -0.6}, "Te 5s": {"electrons_per_atom": 1.8, "centre_eV": -11.45, "lower_mark_eV": -12.4, "upper_mark_eV": -7.2}, "Te 5p": {"electrons_per_atom": 4.3, "centre_eV": -2.99, "lower_mark_eV": -6.6, "upper_mark_eV": -0.9}, "S 3p": {"electrons_per_atom": 4.6, "centre_eV": -3.53, "lower_mark_eV": -6.7, "upper_mark_eV": -1.2}}, "states_at_the_fermi_level_per_eV_per_atom": 0.29, "mean_states_per_eV_per_atom_in_ranges_from_the_fermi_level": {"−1.5 to 0 eV": 0.43, "−0.3 to 0 eV": 0.34, "0 to 0.3 eV": 0.24, "0 to 1.5 eV": 0.23}, "shares_at_the_fermi_level_percent": {"Sn 5s": 25, "Te 5p": 22, "Sn 5p": 22, "P 3p": 13, "S 3p": 12, "Te 5s": 1, "the rest": 4}, "states_at_the_fermi_level_per_eV_per_atom_of_its_element": {"Sn 5s": 0.14, "Sn 5p": 0.13, "P 3p": 0.46, "Te 5s": 0.016, "Te 5p": 0.26, "S 3p": 0.21}}, "structure": {"cell": {"a": 7.349, "b": 12.714, "c": 7.345, "beta": 109.33}, "sites": [["Sn", "4i", 0.2486, 0, 0.7744], ["Sn", "8j", 0.2355, 0.1619, 0.2189], ["P", "2a", 0, 0, 0], ["Te", "2d", 0, 0.5, 0.5], ["Te", "4h", 0, 0.1659, 0.5], ["S", "4g", 0, 0.3299, 0]], "relaxed_in": "r²SCAN+rVV10", "starting_structure": "a calculated one from the Alexandria database"}, "ground_state": {"method": "r²SCAN+rVV10", "program": "our DFT code", "energy_above_hull_meV_per_atom": 71, "magnetic_order": "none"}, "notes_on_the_results": {"notes": ["Part of Sn 5p lies far down, among the s bands, which pull its lower mark down to −11.8 eV, and can pull its centre too, which comes out at −4.26 eV, so neither is given as a value.", "Within 1.5 eV of the Fermi level the density of states, per eV and atom and averaged over about 0.1 eV, is highest (0.64) at +1.40 eV. Within 1.5 eV of the Fermi level it is lowest (0.006) at +0.60 eV."]}, "run_times": {"this_property": ["Our DFT code, r²SCAN+rVV10 single point with density of states (12 atoms, 180 k-points, 1,210-point k-mesh for the density of states): 49 s on 16 vCPUs (AMD EPYC)."]}}